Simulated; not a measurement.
{"formula": "K3Ta2S11", "space_group": "C2/c", "property": "surface energy and band edges", "of": {"face": "(1 0 0)", "termination": "K, with S at 0.19 Å and S at 0.44 Å beneath it as cut"}, "method": {"name": "r²SCAN+rVV10 on a slab, with HSE06 for the band edges that are marked so", "program": "dft", "known_error": "In our tests on ten faces, ionisation energies were on average 0.4 eV off in HSE06 and 0.8 in r²SCAN, and up to 1.1 and 1.7 too low (MgO), and seven faces' affinities 0.3 and 0.4 eV off on average, and up to 0.9 and 1.2; the surface energy is untested."}, "notes": ["The cut breaks 12.7 K–S (3.23 to 3.42 Å) bonds per nm², for the two new faces together.", "The slab is bare and stoichiometric. A learned potential (PET-OMat) chose its cut and starting positions, from which r²SCAN+rVV10 relaxed it, with its middle held. A reconstruction may have been missed.", "The values leave out spin–orbit coupling.", "The remaining notes are on the crystal's structure and ground state.", "The gap in r²SCAN+rVV10 is typically 20 to 30% too narrow, by our tests."], "structure": {"cell": {"a": 35.525, "b": 7.815, "c": 12.102, "beta": 100.4}, "sites": [["K", "8f", 0.0326, 0.1757, 0.094], ["K", "8f", 0.1174, 0.2751, 0.8296], ["K", "8f", 0.2092, 0.3466, 0.2569], ["Ta", "8f", 0.0824, 0.2021, 0.4272], ["Ta", "8f", 0.1775, 0.2151, 0.5812], ["S", "8f", 0.038, 0.4413, 0.4282], ["S", "8f", 0.0452, 0.0155, 0.8519], ["S", "8f", 0.0498, 0.3039, 0.5785], ["S", "8f", 0.1054, 0.3282, 0.269], ["S", "8f", 0.1188, 0.044, 0.5969], ["S", "8f", 0.132, 0.4527, 0.5517], ["S", "8f", 0.1405, 0.1387, 0.3543], ["S", "8f", 0.1641, 0.0952, 0.0547], ["S", "8f", 0.1838, 0.4933, 0.497], ["S", "8f", 0.2031, 0.2386, 0.7625], ["S", "8f", 0.2343, 0.1361, 0.5017]], "relaxed_in": "r²SCAN+rVV10", "starting_structure": "a measured one from the Crystallography Open Database", "slab": {"atoms": 128, "thickness_A": 34.9, "surface_cell": {"a": 7.82, "b": 12.1, "gamma": 90.0}}}, "values": {"surface_energy_J_per_m2": 0.21, "ionisation_energy_eV": 4.7, "electron_affinity_eV": 2.8, "ionisation_energy_hse06_eV": 5.08, "electron_affinity_hse06_eV": 2.48, "gap_at_face_eV": 1.9, "tensile_surface_stress_averaged_over_directions_N_per_m": 0.1, "outer_atoms_move_out_from_slab_middle_A": {"K": -0.16}}, "ground_state": {"method": "r²SCAN+rVV10", "program": "dft", "energy_above_hull_meV_per_atom": 1, "magnetic_order": "none"}, "run_times": {"this_property": ["The learned potential PET-OMat, first guess at the structure, which DFT may not use (64 atoms): 15 s on 4 vCPUs (AMD EPYC).", "The learned potential PET-OMat, screening and relaxations of candidate slabs, 4 runs: from 3.1 min (at most 128 atoms, 1 face) to 16 min (at most 128 atoms, 12 faces) on 16 vCPUs (AMD EPYC), summing to 30 min.", "r²SCAN+rVV10 relaxation in a fixed cell, 8 runs (cell with vacuum): from 43 s (64 atoms, 3 k-points, 9 steps) to 4.6 min (192 atoms, 2 k-points, 7 steps) on 16 vCPUs, summing to 19 min.", "r²SCAN+rVV10 single point, 15 runs: from 9 s (64 atoms, 2 k-points, cell with vacuum) to 8.4 min (192 atoms, 4 k-points, cell with vacuum) on 16 vCPUs, summing to 26 min.", "r²SCAN+rVV10 single point with band energies, 6 runs: from 20 s (64 atoms, 6 k-points, bands at 1 k-point) to 10 min (128 atoms, 9 k-points, bands at 9 k-points, cell with vacuum) on 16 vCPUs, summing to 29 min.", "HSE06 single point with band energies (64 atoms, 6 k-points, bands at 3 k-points): 86 s on 32 vCPUs (Intel Xeon).", "HSE06 single point, 4 runs (cell with vacuum): from 65 s (64 atoms, 2 k-points) to 6.4 min (128 atoms, 1 k-point) on 16 vCPUs, summing to 12 min.", "Together these used 32 vCPU-hours.", "These runs were for 4 cuts of its faces together."]}}